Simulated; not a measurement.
{"title": "H• breaking the Si–O back bond of (*O)₂SiF₂, from the O side, on amorphous SiO₂ with 4.1 OH per nm² (after 1 HF), at site 1", "sort": "a radical's attack on a back bond", "process": "chemical etching, by neutral molecules or atoms in a vacuum, with no ions, light or solvent", "equation": "(*O)₂SiF₂ + H(g) → (*O)SiF₂• + *OH", "notation": "A star marks an atom that is bound to the rest of the solid, a dot a dangling bond, and (g) one molecule or atom in the gas.", "surface": "amorphous SiO₂ with 4.1 OH per nm². On the reacting Si atom, F took the place of OH. The surface had already been through (*O)₃SiF + HF(g) → (*O)₂SiF₂ + *OH. Each earlier step gave the lowest such product that a search found, whatever its barrier. The values are those of this slab's site 1 alone, and a glass's other sites can differ widely, even with the same formula.", "molecules": ["H, hydrogen atom"], "series": [{"series": "A radical breaks one of a surface atom's bonds (the etchant: H; the surface: amorphous SiO₂ with 4.1 OH per nm²; the site: 1; the bond: to *O (a back bond); the atom's end groups: F₂; the atom's bonds to the solid: 2; the earlier steps: 1 × HF)", "what_changes": "the atom that the radical attacks", "here": "its neighbour"}, {"series": "A radical breaks one of a surface atom's bonds (the etchant: H; the atom's end groups: F₂; the atom's bonds to the solid: 2; the atom that the radical attacks: its neighbour; the earlier steps: 1 × HF; the kind of bond: one to the solid)", "what_changes": "the surface and its site", "here": "amorphous SiO₂ with 4.1 OH per nm²; site 1; (*O)₂SiF₂; bond to *O (a back bond)"}, {"series": "A radical breaks one of a surface atom's bonds (the etchant: H; the surface: amorphous SiO₂ with 4.1 OH per nm²; the site: 1; the atom's end groups at first: F; the atom that the radical attacks: its neighbour; the kind of bond: one to the solid; the earlier steps' gas: HF)", "what_changes": "the number of earlier steps on that atom", "here": "1, (*O)₂SiF₂, bond to *O (a back bond)"}], "method": {"slab": "The slab was cut from a glass that the learned potential PET-MAD-S 1.6 quenched from the melt, and that r²SCAN+rVV10 relaxed to zero stress. Its lower part is held, and the cut bonds there are capped with H or OH. That potential chose which silanols to condense, and annealed the top, and r²SCAN+rVV10 then chose among several forms. For this record DFT relaxed all but the 34 held atoms of the slab's 102 (Si₂₉H₁₂O₅₉F₂), in a periodic cell of 12.05 by 12.04 Å at 91° (1.45 nm²) that is 25 Å high. The cell's sides and the held atoms' places were set beforehand, with our DFT code, another plane-wave PAW code.", "dft": "Plane-wave PAW DFT in VASP 6.6.1, with a cutoff of 500 eV, the Γ point alone, Gaussian smearing of 0.01 eV and a dipole correction. Each gas is one molecule in a box, at the same cutoff. The PAW datasets are VASP's F_GW_new, H_GW, O_GW_new and Si, whose projectors are applied in real space on slabs. Structures were converged on r²SCAN+rVV10's own forces, to 0.03 eV/Å unless a doubt says otherwise, by our optimiser, in which a learned potential only chooses the next point. Each energy is then a single point from a fresh start, with its total moment held at a whole number. Where a closed shell on a slab had orbitals that polarise easily, or a narrow gap, a start with opposed moments was tried too, and a triplet if that won, if the gap was narrow or, in r²SCAN+rVV10, if one atom had filled and empty levels close together. A molecule with a small gap was tried at other total moments. Other methods began from r²SCAN+rVV10's moments, and on a slab kept an open shell's total. The lowest state is given, and that search can miss a lower one. The values in HSE06-D3(BJ), rev-vdW-DF2 and RPBE are such single points on r²SCAN+rVV10's structures, and not those methods' own minima or saddles. RPBE has no dispersion term, so can put a state that dispersion binds, as it does a large adsorbed molecule, far too high. Short launches in RPBE start each run, seed its spins, and print the charges of r²SCAN+rVV10's orbitals, which they then hold still. Their energies and forces, of which VASP can warn, aren't used. HSE06's exact exchange is on VASP's coarser grid (PRECFOCK = Fast), which by an estimate puts about 1% of such cases off by 0.02 to 0.05 eV, or over 10% of a small value.", "search": "Paths were searched with the potential PET-MAD (PET-MAD-S 1.6, learned from r²SCAN without spin), with D3(BJ) added. From 2 choices of reacting atoms it relaxed 128 poses with the bonds half made, tried to climb from 26 of them to saddles, and drove the bonds from 42 other starts, and found 0 paths. One of the lowest paths was then tried in DFT. Each saddle has a negative curvature in DFT, and was followed down on both sides. A lower path, or another reaction altogether, may exist. Any barrier between the gas and the path's start wasn't searched for in DFT. Beside those counts, a second search from 40 new starts, with another learned potential, offered DFT one further path. The path that is given came from it. Paths that begin after some other reaction were refused. The lowest product was also sought by a second search, from new starts. Products with no other broken bond were also sought from every side of the bond. DFT also relaxed an adsorbed form that an earlier search had met on this surface, for this step or another. That gave the adsorbed complex, in which the gas lies 5.4 Å from the nearest of the surface's reacting atoms. In a further try DFT led the etchant to the bond along 2 open lines, which PET-MAD had helped to choose. On a line, one of the etchant's atoms was held near points 0.2 Å apart while the rest relaxed roughly, and was then let go. Saddles were sought freely from the humps of any line that ended as asked. Of 2 starts, none gave the step's new bonds with no other change, and none took the etchant to another atom or bond.", "clusters": "A value “on a cluster” is the slab's in HSE06-D3(BJ), plus the named method's less HSE06-D3(BJ)'s on H5F2O2Si2, which is cut from each structure around the reacting atoms, with H on its 4 cut bonds. A gas is its own cluster. Those runs are PySCF's, all-electron and scalar-relativistic (X2C), with density fitting and no counterpoise correction. The functionals are in x2c-TZVPPall with added diffuse functions, and the VV10 and rVV10 terms are evaluated on densities that were converged without them. CCSD(T) is on restricted Hartree–Fock orbitals in x2c-TZVPPall, with a frozen core, and without the empty natural orbitals that MP2 and HSE06 hardly fill. MP2 adds those orbitals and the step to x2c-QZVPPall with diffuse functions, without extrapolating. Whatever the cluster leaves out, such as most of a molecule's binding by dispersion, stays the hybrid's. As a test of the cut, the change from r²SCAN+rVV10 to HSE06-D3(BJ) in the barrier differs by 0.05 eV between cluster and slab, or 3% of that value. In six steps of deposition, ωB97M-V's values on a cluster lay a mean 0.07 eV (6%) from its values on the whole slab in our DFT code, mostly binding more, and 0.19 eV (25%) for one adsorption.", "zero_point_terms": "They are harmonic, from the vibrations of 7 atoms at and around the reacting bonds, with all the others held. DFT's are from central differences of 0.03 Å, which soften the turning of an X–H, so that a free H₂'s or HF's reads up to about 200i cm⁻¹. "}, "known_errors": ["For five abstractions of H from silanes and germane by H or Br atoms in the gas, whose measured activation energies are 0.03 to 0.22 eV, r²SCAN+rVV10 and HSE06-D3(BJ) gave no barrier, and CCSD(T) on r²SCAN+rVV10's paths was 67% too low, so all missed our mark. The highest step of one atom's removal didn't predict the measured activation energies of eight whole etches of Si and SiO₂, and missed our mark. Three of those, all by halogens or their atoms, had a stage for which no path to a stable product was found, and the other five were off by 0.8 eV on average (about 80%). These checks, and any counts of repeated searches, are from calculations in our DFT code, another code. The quickest 26 of 28 steps that were searched afresh in both codes had the same sort of outcome, though in one a search found only a part of the path. Their r²SCAN+rVV10 barriers and other energies differed by a mean 0.018 eV (under 2%), and by at most 0.05 eV but for two reaction energies (0.13 and 0.28 eV), whose searches probably found different products. The other 2 weren't compared.", "In a random 44 steps with a whole barrier, a harder search from another seed moved that by a mean 0.04 eV (3%), and lowered no highest saddle by over 0.05 eV, but in two it found only a barrier 0.3 or 0.5 eV (5 or 48%) higher. Of eight with a partial or stray path, it lowered one by 1.05 eV (75% of those barriers' mean). Of 11 with no barrier, it gave a saddle in one. ", "Energies are electronic ones, extrapolated to no smearing, with no zero-point, thermal or entropy terms and no spin–orbit coupling. They hold for this slab and coverage, and the slab's size wasn't varied for this case.", "A surface that earlier steps prepared may not be in its lowest form. ", "A radical's barrier depends on the side from which it comes, and even a harder search can miss the best side. "], "doubts": ["Semilocal DFT spreads an unpaired electron too widely, which usually lowers a radical's barriers, and can remove them.", "This is one patch of 1.5 nm² of one glass, whose sites differ from each other and from other patches'. It has strained small rings, and hollows about 5 Å deep."], "reacting_bonds": {"mechanism_searched": "The radical binds to O, and the bond parts. An attack on the bond's other atom is another step.", "site_and_mechanism": "directly", "bonds_to_form": ["O77–H103"], "bonds_to_break": ["Si74–O77"]}, "outcome": "One saddle was found on the path.", "values": [{"quantity": "barrier", "definition": "The energy of the saddle less that of the adsorbed complex. The path itself starts 0.21 eV above the latter, and no barrier between those two was calculated.", "eV": {"r²SCAN+rVV10": 1.46, "CCSD(T) on a cluster": 1.79, "HSE06-D3(BJ)": 1.52, "rev-vdW-DF2": 1.26, "RPBE": 1.33, "ωB97M-V on a cluster": 1.69}, "agreement": "The slab's 3 methods with dispersion span 0.26 eV, or 18% of r²SCAN+rVV10's value.", "zero_point_term_to_add_eV": {"r²SCAN+rVV10": 0.03}}, {"quantity": "saddle's energy from the gas", "definition": "The energy of the saddle less that of the reactants apart. It's negative where the saddle lies below the gas's level.", "eV": {"r²SCAN+rVV10": 1.35, "CCSD(T) on a cluster": 1.76, "HSE06-D3(BJ)": 1.5, "rev-vdW-DF2": 1.15, "RPBE": 1.45, "ωB97M-V on a cluster": 1.66}, "agreement": "The slab's 3 methods with dispersion agree on the sign, and span 0.35 eV, or 26% of r²SCAN+rVV10's value. RPBE, without dispersion, has the same sign as r²SCAN+rVV10.", "zero_point_term_to_add_eV": {"r²SCAN+rVV10": 0.08}}, {"quantity": "reverse barrier", "definition": "The energy of the saddle less that of the path's end.", "eV": {"r²SCAN+rVV10": 1.0, "CCSD(T) on a cluster": 1.13, "HSE06-D3(BJ)": 1.09, "rev-vdW-DF2": 1.04, "RPBE": 1.15, "ωB97M-V on a cluster": 1.11}, "agreement": "The slab's 3 methods with dispersion span 0.09 eV, or 9% of r²SCAN+rVV10's value.", "zero_point_term_to_add_eV": {"r²SCAN+rVV10": -0.16}}, {"quantity": "largest rise", "definition": "Each method's own largest rise from one state to a later one, between the reactants and the products, among the states that it calculated. In r²SCAN+rVV10 it's from the adsorbed complex to the saddle.", "eV": {"r²SCAN+rVV10": 1.46, "CCSD(T) on a cluster": 1.79, "HSE06-D3(BJ)": 1.52, "rev-vdW-DF2": 1.26, "RPBE": 1.45, "ωB97M-V on a cluster": 1.69}, "agreement": "The slab's 3 methods with dispersion span 0.26 eV, or 18% of r²SCAN+rVV10's value.", "zero_point_term_to_add_eV": {"r²SCAN+rVV10": 0.03}}, {"quantity": "adsorption energy", "definition": "The energy of the adsorbed complex less that of the reactants apart. It's negative where the gas binds, before it reacts. Only places near the reacting sites were searched.", "eV": {"r²SCAN+rVV10": -0.11, "CCSD(T) on a cluster": -0.02, "HSE06-D3(BJ)": -0.03, "rev-vdW-DF2": -0.11, "RPBE": 0.12, "ωB97M-V on a cluster": -0.03}, "agreement": "The slab's 3 methods with dispersion agree on the sign, and span 0.08 eV, or 73% of r²SCAN+rVV10's value. RPBE, without dispersion, has the opposite sign to r²SCAN+rVV10.", "zero_point_term_to_add_eV": {"r²SCAN+rVV10": 0.05}}, {"quantity": "reaction energy", "definition": "The energy of the path's end less that of the reactants apart. It's negative where the step releases energy. The product is the minimum in which this path ends, and may not be the lowest.", "eV": {"r²SCAN+rVV10": 0.35, "CCSD(T) on a cluster": 0.63, "HSE06-D3(BJ)": 0.4, "rev-vdW-DF2": 0.11, "RPBE": 0.3, "ωB97M-V on a cluster": 0.55}, "agreement": "The slab's 3 methods with dispersion agree on the sign, and span 0.29 eV, or 83% of r²SCAN+rVV10's value. RPBE, without dispersion, has the same sign as r²SCAN+rVV10.", "zero_point_term_to_add_eV": {"r²SCAN+rVV10": 0.24}}], "rate_constants": {"about": "log₁₀ of rates in s⁻¹ over one saddle at one site, by harmonic transition-state theory. Each takes its method's energies, and r²SCAN+rVV10's quantum vibrations of the atoms that the zero-point terms cover, with those under 50 cm⁻¹ raised to that. The spread is that of the methods with dispersion. It isn't the whole error, since tunnelling, other paths, anharmonic motion and the other atoms' entropy are left out. None is given where a barrier is too low for the theory, or from a molecule that the method binds by under 3kT. They haven't been checked against measurements, and aren't rates of growth or etching.", "tables": [{"of": "From the gas over the saddle. It's for a free site and an ideal gas at 1 Torr, and holds while adsorbed molecules mostly desorb again. None is given where they would mostly fill the site.", "rates": [{"celsius": 25, "log10_per_second": {"r²SCAN+rVV10": -18.6, "CCSD(T) on a cluster": -25.7, "HSE06-D3(BJ)": -21.2, "rev-vdW-DF2": -15.3, "RPBE": -20.3, "ωB97M-V on a cluster": -24.0}, "spread_in_decades": 10.4}, {"celsius": 250, "log10_per_second": {"r²SCAN+rVV10": -8.5, "CCSD(T) on a cluster": -12.5, "HSE06-D3(BJ)": -9.9, "rev-vdW-DF2": -6.6, "RPBE": -9.4, "ωB97M-V on a cluster": -11.5}, "spread_in_decades": 5.9}, {"celsius": 600, "log10_per_second": {"r²SCAN+rVV10": -3.1, "CCSD(T) on a cluster": -5.5, "HSE06-D3(BJ)": -3.9, "rev-vdW-DF2": -1.9, "RPBE": -3.7, "ωB97M-V on a cluster": -4.9}, "spread_in_decades": 3.6}]}, {"of": "Backwards from the path's end over the saddle.", "rates": [{"celsius": 25, "log10_per_second": {"r²SCAN+rVV10": -1.9, "CCSD(T) on a cluster": -4.2, "HSE06-D3(BJ)": -3.5, "rev-vdW-DF2": -2.6, "RPBE": -4.5, "ωB97M-V on a cluster": -3.8}, "spread_in_decades": 2.3}, {"celsius": 250, "log10_per_second": {"r²SCAN+rVV10": 4.3, "CCSD(T) on a cluster": 2.9, "HSE06-D3(BJ)": 3.4, "rev-vdW-DF2": 3.9, "RPBE": 2.8, "ωB97M-V on a cluster": 3.2}, "spread_in_decades": 1.4}, {"celsius": 600, "log10_per_second": {"r²SCAN+rVV10": 7.6, "CCSD(T) on a cluster": 6.8, "HSE06-D3(BJ)": 7.1, "rev-vdW-DF2": 7.4, "RPBE": 6.7, "ωB97M-V on a cluster": 7.0}, "spread_in_decades": 0.8}]}]}, "notes": ["A separate search over sites and conformers found no product of this equation alone that lies more than 0.05 eV below this path's."], "states": {"about": "All of these are r²SCAN+rVV10's, unless a key names another method. An atom's number is its place in the cell, and a bonded neighbour is any atom within about 1.3 times the sum of the covalent radii, which at a saddle can be a mere contact. Energies count from the surface before the step, with any arriving gas far away. An imaginary wavenumber is from DFT's curvature along a direction that the optimiser's model gave, so its size is roughly a lower limit. Stiff vibrations are the harmonic ones above 1300 cm⁻¹, of the atoms around the reacting bonds alone. An atom's moment is that within its Voronoi cell. A slab's gap and edges are those of the whole thin slab at its k-points, surface states and underside included, so they aren't the material's own. The dipole is the whole cell's, and is positive where its positive end is on top. Bader's charges are from VASP's smooth valence density, in basins that critic2 found, and in tests lay up to 0.23 e from those of our DFT code (about 6% of Si's, and 10% of H's). ", "in_order": [{"state": "the surface before the step", "is": "a minimum", "lengths_Å": {"Si74–O77": 1.61}, "bonded_neighbours_Å": {"Si74": "F100 1.57, F101 1.58, O78 1.60, O77 1.61", "O77": "Si74 1.61, Si69 1.62"}, "bader_charges_e": {"Si74": 3.27, "O77": -1.62}, "gap_eV": {"r²SCAN+rVV10": 6.33, "HSE06-D3(BJ)": 7.42}, "band_edges_from_the_vacuum_eV": {"r²SCAN+rVV10": {"highest_filled": -8.03, "lowest_empty": -1.7}, "HSE06-D3(BJ)": {"highest_filled": -8.96, "lowest_empty": -1.54}}, "dipole_e_Å": -0.29, "angles_deg": {"Si74–O77–Si69": 133}}, {"state": "the arriving gas", "is": "an atom of H", "bonded_neighbours_Å": {"H103": "none"}, "bader_charges_e": {"H103": 0.0}, "moments_muB": {"molecule": 1.0, "H103": 1.0}}, {"state": "the adsorbed complex", "is": "a minimum off the path, the lowest that was found with the gas whole, which may lie at another site", "energy_eV": -0.11, "lengths_Å": {"H103–H93": 1.88, "H103–O98": 2.43}, "bonded_neighbours_Å": {"H93": "O92 0.97", "O98": "H99 0.96, Si79 1.63", "H103": "none"}, "bader_charges_e": {"H93": 0.68, "O98": -1.45, "H103": 0.02}, "moments_muB": {"cell": 1.0, "H103": 0.88}, "gap_eV": {"r²SCAN+rVV10": 4.45, "HSE06-D3(BJ)": 5.9}, "dipole_e_Å": -0.31}, {"state": "the path's start", "is": "a minimum", "energy_eV": 0.1, "lengths_Å": {"O77–H103": 2.78, "Si74–O77": 1.61}}, {"state": "the saddle", "is": "a saddle", "energy_eV": 1.35, "lengths_Å": {"O77–H103": 1.24, "Si74–O77": 1.82}, "angles_deg": {"Si74–O77–H103": 68}, "imaginary_wavenumber_per_cm": 1074, "stiff_vibrations_per_cm": [1496], "bonded_neighbours_Å": {"Si74": "F100 1.58, F101 1.63, O78 1.63, O77 1.82, H103 1.78", "O77": "H103 1.24, Si69 1.66, Si74 1.82", "H103": "O77 1.24, Si74 1.78"}, "bader_charges_e": {"Si74": 2.96, "O77": -1.52, "H103": 0.25}, "moments_muB": {"cell": 1.0, "H103": 0.38, "O77": 0.2, "Si74": 0.2}, "gap_eV": {"r²SCAN+rVV10": 2.33, "HSE06-D3(BJ)": 3.07}, "dipole_e_Å": -0.47}, {"state": "the path's end", "is": "a minimum", "energy_eV": 0.35, "lengths_Å": {"O77–H103": 0.98, "Si74–O77": 2.37}, "stiff_vibrations_per_cm": [3461], "bonded_neighbours_Å": {"Si74": "F100 1.59, F101 1.62, O78 1.65", "O77": "H103 0.98, Si69 1.64", "H103": "O77 0.98"}, "bader_charges_e": {"Si74": 2.5, "O77": -1.5, "H103": 0.69}, "moments_muB": {"cell": 1.0, "Si74": 0.63}, "gap_eV": {"r²SCAN+rVV10": 2.74, "HSE06-D3(BJ)": 3.38}, "dipole_e_Å": -0.54}]}, "structures": {"about": "Positions in Å of the reacting groups and the atoms that hold them, with the vacuum along +z. The minima and saddles are r²SCAN+rVV10's. The slab is periodic in its plane, so two bonded atoms may be printed a cell apart.", "the path's start": "Si69 6.32 -0.99 14.38; Si74 8.05 0.58 16.17; O77 6.88 0.36 15.09; O78 9.51 0.24 15.61; F100 7.80 -0.35 17.42; F101 7.97 2.05 16.73; H103 8.64 2.43 14.47", "the saddle": "Si69 6.31 -0.98 14.41; Si74 8.17 1.11 16.01; O77 6.73 0.48 15.09; O78 9.30 0.09 15.43; F100 7.67 0.59 17.42; F101 9.01 2.42 16.48; H103 7.05 1.62 14.72", "the path's end": "Si69 6.26 -0.81 14.40; Si74 8.46 1.46 16.17; O77 6.61 0.71 14.90; O78 9.38 0.27 15.51; F100 7.75 0.79 17.42; F101 9.51 2.51 16.82; H103 6.46 1.48 14.32"}, "run_times": ["search for the lowest product with the learned potential PET-MAD and D3(BJ), 2 runs (102 to 103 atoms): 700 to 855 s each on 16 vCPUs (AMD EPYC).", "relaxations with the learned potential PET-MAD and D3(BJ) (102 atoms): 377 s on 8 vCPUs (AMD EPYC).", "search for the step's paths with the learned potential PET-MAD and D3(BJ) (103 atoms): 7,555 s on 16 vCPUs (AMD EPYC).", "starts for a second search with the learned potential PET-MAD and D3(BJ) (103 atoms): 588 s on 8 vCPUs (AMD EPYC).", "searches for saddles and their ends with a learned potential, and not DFT (103 atoms): 116 s on one shared H100.", "single points on a second search's paths with the learned potential PET-MAD and D3(BJ) (103 atoms): 44 s on 4 vCPUs (AMD EPYC).", "first guesses at the step's saddles with the learned potential PET-MAD and D3(BJ) (103 atoms): 432 s on 16 vCPUs (AMD EPYC).", "relaxations with a learned potential, and not DFT (103 atoms): 59 s on one shared H100.", "checks of the proposed structures with the learned potential PET-MAD and D3(BJ) (103 atoms): 42 s on 8 vCPUs (Intel Xeon).", "search for open lines to the bond with the learned potential PET-MAD and D3(BJ) (103 atoms): 996 s on 16 vCPUs (AMD EPYC).", "search for an intact product with the learned potential PET-MAD and D3(BJ) (103 atoms): 926 s on 16 vCPUs (AMD EPYC).", "single points of a molecule or a capped cluster in HSE06-D3(BJ), ωB97M-V, r²SCAN+rVV10, in a triple-zeta basis, in PySCF, 5 runs (1 to 11 atoms): 7 to 150 s each on 8 vCPUs (AMD EPYC, Intel Xeon).", "CCSD(T) of a molecule or a capped cluster in a triple-zeta basis, with MP2 in a quadruple-zeta one, in PySCF, 2 runs (1 to 10 atoms): 4 to 88 s each on 8 vCPUs (AMD EPYC, Intel Xeon).", "CCSD(T) of a molecule or a capped cluster in a triple-zeta basis, with MP2 in a quadruple-zeta one, in PySCF, 3 runs (11 atoms): 430 to 744 s each on 16 vCPUs (AMD EPYC, Intel Xeon)."]}